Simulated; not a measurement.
{"material": "amorphous Si₀.₇Y₀.₃O₁.₃₅N₀.₃₄ on GaN", "family": "amorphous insulators on GaN and silicon carbide", "design": {"channel": "GaN", "host": "Si", "guest": "Y", "share": 0.3, "nitrogen": 0.2}, "what": "one periodic stack of amorphous Si₀.₇Y₀.₃O₁.₃₅N₀.₃₄ and GaN(0001), with two interfaces", "formula": "Ga120Y13H18N137O65Si31", "method": "Quenched from the melt with the learned potential PET-MAD, and partly relaxed in r²SCAN with the channel's inner planes held. The barriers use this stack's line-up, HSE06 edges for the channel, and dielectric-dependent PBE0 edges for the vibrating glass. The channel is two mirrored halves, whose backs are capped with hydrogen and face each other across a gap.", "check_against_measurements": {"summary": "Barriers for holes were compared with 18 photoemission values from three groups, mostly of simple oxides on GaN. A change of insulator within one group's values was 0.63 eV off, against 1.03 eV for predicting no change, but among the metal oxides alone it was hardly better than predicting no change. Barriers for electrons failed the same check (1.6 eV off, no better than no change), and oxynitrides, the interface's own dipole and the other properties are unchecked.", "properties": {"barrier for holes": {"bar": "missed, with an error in a change of 0.63 eV, where 0.5 was allowed and predicting no change gives 1.03", "least_change_taken_as_resolved": "0.65 eV"}}, "failed": {"barrier for electrons": "an error in a change of 1.63 eV, against a bar of 0.50 and 1.60 for predicting no change"}}, "known_limit": "Against 12 measured cases on GaN and SiC, ten of this method's conduction edges were within about 0.8 eV, as often high as low. MgO's was about 3 eV too low, and that of an oxide of Al and Ti 1.5 eV too high. So a change in the barrier for electrons between insulators was no better than predicting none.", "caveats": ["By our own rule, a cell is partly crystallised if its cations' strongest Bragg peak is over half a perfect crystal's. Glassy ones have 0.15 to 0.4 of it, and some lie between.", "The hybrid's gaps of these glasses can miss those of real films by about 2 eV either way. Silica's is 9.9 eV against a measured 8.9 (Afanas'ev and Stesmans, 2000), and MgO's barriers on GaN are 2.3 eV for holes and 0.1 for electrons, against a measured 1.2 and 2.8 (Supardan and colleagues, 2019)."], "against_photoemission": "This very pair wasn't compared. In the check's SiO₂ on GaN, the barrier for holes is within 0.1 eV of the median of 2 series of measurements (whose values span 1.2 eV). Nitrogen moves the valence edge, and this design may miss by another amount.", "quench_ps": 13.8, "partly_crystallised": false, "strongest_bragg_peak_of_the_cations": 0.273, "barriers_ev": {"electrons": 2.626, "holes": 0.447}, "r2scan_gap_at_one_k_point_ev": 0.171, "largest_force_left_ev_angstrom": 0.253, "structure_from_learned_potential": {"lattice_angstrom": [[9.567, 5.524, 0.0], [-9.567, 5.524, 0.0], [0.0, 0.0, 46.86]], "sites_fractional": [["Ga", 0.0001, 0.5002, 0.5981], ["Ga", 0.174, 0.8358, 0.599], ["Ga", 0.0065, 0.0092, 0.596], ["Ga", 0.1674, 0.3413, 0.601], ["Ga", 0.3387, 0.6678, 0.5922], ["Ga", 0.3344, 0.1759, 0.598], ["Ga", 0.5043, 0.5188, 0.6011], ["Ga", 0.675, 0.8374, 0.6004], ["Ga", 0.501, 0.0015, 0.6001], ["Ga", 0.6682, 0.3373, 0.5968], ["Ga", 0.8372, 0.6722, 0.591], ["Ga", 0.8344, 0.1666, 0.596], ["N", 0.1687, 0.6663, 0.5851], ["N", 0.3343, 0.0048, 0.5856], ["N", 0.1732, 0.1797, 0.585], ["N", 0.3348, 0.5001, 0.5847], ["N", 0.5058, 0.8379, 0.5866], ["N", 0.5044, 0.3474, 0.5867], ["N", 0.6714, 0.6723, 0.5845], ["N", 0.8357, 0.0023, 0.5829], ["N", 0.6665, 0.1685, 0.5848], ["N", 0.8354, 0.5029, 0.5849], ["N", 0.0076, 0.8379, 0.5859], ["N", 0.0013, 0.3367, 0.5854], ["Ga", 0.1659, 0.6665, 0.5423], ["Ga", 0.3339, 0.001, 0.5433], ["Ga", 0.1682, 0.1694, 0.543], ["Ga", 0.3331, 0.4977, 0.5425], ["Ga", 0.5028, 0.836, 0.5429], ["Ga", 0.5003, 0.3357, 0.5436], ["Ga", 0.665, 0.6672, 0.5423], ["Ga", 0.8331, 1.0, 0.5423], ["Ga", 0.6665, 0.1662, 0.5428], ["Ga", 0.8333, 0.4986, 0.5419], ["Ga", 0.0028, 0.8358, 0.5422], ["Ga", 0.0009, 0.3334, 0.5431], ["N", 0.0, 0.5, 0.5297], ["N", 0.1667, 0.8333, 0.5297], ["N", 0.0, 0.0, 0.5297], ["N", 0.1667, 0.3333, 0.5297], ["N", 0.3333, 0.6667, 0.5297], ["N", 0.3333, 0.1667, 0.5297], ["N", 0.5, 0.5, 0.5297], ["N", 0.6667, 0.8333, 0.5297], ["N", 0.5, 0.0, 0.5297], ["N", 0.6667, 0.3333, 0.5297], ["N", 0.8333, 0.6667, 0.5297], ["N", 0.8333, 0.1667, 0.5297], ["Ga", 0.0, 0.5, 0.4879], ["Ga", 0.1667, 0.8333, 0.4879], ["Ga", 0.0, 0.0, 0.4879], ["Ga", 0.1667, 0.3333, 0.4879], ["Ga", 0.3333, 0.6667, 0.4879], ["Ga", 0.3333, 0.1667, 0.4879], ["Ga", 0.5, 0.5, 0.4879], ["Ga", 0.6667, 0.8333, 0.4879], ["Ga", 0.5, 0.0, 0.4879], ["Ga", 0.6667, 0.3333, 0.4879], ["Ga", 0.8333, 0.6667, 0.4879], ["Ga", 0.8333, 0.1667, 0.4879], ["N", 0.1667, 0.6667, 0.4742], ["N", 0.3333, 1.0, 0.4742], ["N", 0.1667, 0.1667, 0.4742], ["N", 0.3333, 0.5, 0.4742], ["N", 0.5, 0.8333, 0.4742], ["N", 0.5, 0.3333, 0.4742], ["N", 0.6667, 0.6667, 0.4742], ["N", 0.8333, 1.0, 0.4742], ["N", 0.6667, 0.1667, 0.4742], ["N", 0.8333, 0.5, 0.4742], ["N", 0.0, 0.8333, 0.4742], ["N", 1.0, 0.3333, 0.4742], ["Ga", 0.1667, 0.6667, 0.4325], ["Ga", 0.3333, 1.0, 0.4325], ["Ga", 0.1667, 0.1667, 0.4325], ["Ga", 0.3333, 0.5, 0.4325], ["Ga", 0.5, 0.8333, 0.4325], ["Ga", 0.5, 0.3333, 0.4325], ["Ga", 0.6667, 0.6667, 0.4325], ["Ga", 0.8333, 1.0, 0.4325], ["Ga", 0.6667, 0.1667, 0.4325], ["Ga", 0.8333, 0.5, 0.4325], ["Ga", 0.0, 0.8333, 0.4325], ["Ga", 1.0, 0.3333, 0.4325], ["N", 0.0, 0.5, 0.4188], ["N", 0.1667, 0.8333, 0.4188], ["N", 0.0, 0.0, 0.4188], ["N", 0.1667, 0.3333, 0.4188], ["N", 0.3333, 0.6667, 0.4188], ["N", 0.3333, 0.1667, 0.4188], ["N", 0.5, 0.5, 0.4188], ["N", 0.6667, 0.8333, 0.4188], ["N", 0.5, 0.0, 0.4188], ["N", 0.6667, 0.3333, 0.4188], ["N", 0.8333, 0.6667, 0.4188], ["N", 0.8333, 0.1667, 0.4188], ["Ga", 0.0, 0.5, 0.3771], ["Ga", 0.1667, 0.8333, 0.3771], ["Ga", 0.0, 0.0, 0.3771], ["Ga", 0.1667, 0.3333, 0.3771], ["Ga", 0.3333, 0.6667, 0.3771], ["Ga", 0.3333, 0.1667, 0.3771], ["Ga", 0.5, 0.5, 0.3771], ["Ga", 0.6667, 0.8333, 0.3771], ["Ga", 0.5, 0.0, 0.3771], ["Ga", 0.6667, 0.3333, 0.3771], ["Ga", 0.8333, 0.6667, 0.3771], ["Ga", 0.8333, 0.1667, 0.3771], ["N", 0.1667, 0.6667, 0.3634], ["N", 0.3333, 1.0, 0.3634], ["N", 0.1667, 0.1667, 0.3634], ["N", 0.3333, 0.5, 0.3634], ["N", 0.5, 0.8333, 0.3634], ["N", 0.5, 0.3333, 0.3634], ["N", 0.6667, 0.6667, 0.3634], ["N", 0.8333, 1.0, 0.3634], ["N", 0.6667, 0.1667, 0.3634], ["N", 0.8333, 0.5, 0.3634], ["N", 0.0, 0.8333, 0.3634], ["N", 1.0, 0.3333, 0.3634], ["H", 0.3333, 1.0, 0.3416], ["H", 0.1667, 0.1667, 0.3416], ["H", 0.3333, 0.5, 0.3416], ["H", 0.5, 0.8333, 0.3416], ["H", 0.6667, 0.6667, 0.3416], ["H", 0.6667, 0.1667, 0.3416], ["H", 0.8333, 0.5, 0.3416], ["H", 0.0, 0.8333, 0.3416], ["H", 1.0, 0.3333, 0.3416], ["Ga", 0.0074, 0.5028, 0.0027], ["Ga", 0.1701, 0.8343, 0.9979], ["Ga", 0.0107, 0.0109, 0.9981], ["Ga", 0.1752, 0.3386, 0.0022], ["Ga", 0.3332, 0.6655, 0.9983], ["Ga", 0.3424, 0.1733, 0.0019], ["Ga", 0.5027, 0.4945, 0.996], ["Ga", 0.6734, 0.8273, 0.0002], ["Ga", 0.5033, 0.0007, 0.0026], ["Ga", 0.6747, 0.3326, 0.0027], ["Ga", 0.8378, 0.665, 0.0027], ["Ga", 0.8349, 0.1606, 0.003], ["N", 0.1714, 0.6699, 0.0145], ["N", 0.3349, 0.0008, 0.0136], ["N", 0.1728, 0.1691, 0.0143], ["N", 0.3443, 0.5057, 0.013], ["N", 0.5052, 0.8314, 0.0117], ["N", 0.5096, 0.3378, 0.0141], ["N", 0.6669, 0.6588, 0.0136], ["N", 0.8394, 0.9952, 0.0137], ["N", 0.6703, 0.1641, 0.0162], ["N", 0.841, 0.5022, 0.0154], ["N", 0.0036, 0.8387, 0.0115], ["N", 0.0021, 0.3321, 0.0135], ["Ga", 0.1681, 0.6679, 0.0557], ["Ga", 0.3329, 0.9998, 0.0555], ["Ga", 0.1669, 0.1663, 0.0559], ["Ga", 0.3364, 0.502, 0.0549], ["Ga", 0.5003, 0.8323, 0.0549], ["Ga", 0.5012, 0.3351, 0.0556], ["Ga", 0.6654, 0.6644, 0.0554], ["Ga", 0.8343, 0.9985, 0.0557], ["Ga", 0.6668, 0.1664, 0.0569], ["Ga", 0.8342, 0.5002, 0.0566], ["Ga", 0.0014, 0.835, 0.0548], ["Ga", 0.0003, 0.3334, 0.056], ["N", 0.0, 0.5, 0.0691], ["N", 0.1667, 0.8333, 0.0691], ["N", 0.0, 0.0, 0.0691], ["N", 0.1667, 0.3333, 0.0691], ["N", 0.3333, 0.6667, 0.0691], ["N", 0.3333, 0.1667, 0.0691], ["N", 0.5, 0.5, 0.0691], ["N", 0.6667, 0.8333, 0.0691], ["N", 0.5, 0.0, 0.0691], ["N", 0.6667, 0.3333, 0.0691], ["N", 0.8333, 0.6667, 0.0691], ["N", 0.8333, 0.1667, 0.0691], ["Ga", 0.0, 0.5, 0.1108], ["Ga", 0.1667, 0.8333, 0.1108], ["Ga", 0.0, 0.0, 0.1108], ["Ga", 0.1667, 0.3333, 0.1108], ["Ga", 0.3333, 0.6667, 0.1108], ["Ga", 0.3333, 0.1667, 0.1108], ["Ga", 0.5, 0.5, 0.1108], ["Ga", 0.6667, 0.8333, 0.1108], ["Ga", 0.5, 0.0, 0.1108], ["Ga", 0.6667, 0.3333, 0.1108], ["Ga", 0.8333, 0.6667, 0.1108], ["Ga", 0.8333, 0.1667, 0.1108], ["N", 0.1667, 0.6667, 0.1245], ["N", 0.3333, 1.0, 0.1245], ["N", 0.1667, 0.1667, 0.1245], ["N", 0.3333, 0.5, 0.1245], ["N", 0.5, 0.8333, 0.1245], ["N", 0.5, 0.3333, 0.1245], ["N", 0.6667, 0.6667, 0.1245], ["N", 0.8333, 1.0, 0.1245], ["N", 0.6667, 0.1667, 0.1245], ["N", 0.8333, 0.5, 0.1245], ["N", 0.0, 0.8333, 0.1245], ["N", 1.0, 0.3333, 0.1245], ["Ga", 0.1667, 0.6667, 0.1663], ["Ga", 0.3333, 1.0, 0.1663], ["Ga", 0.1667, 0.1667, 0.1663], ["Ga", 0.3333, 0.5, 0.1663], ["Ga", 0.5, 0.8333, 0.1663], ["Ga", 0.5, 0.3333, 0.1663], ["Ga", 0.6667, 0.6667, 0.1663], ["Ga", 0.8333, 1.0, 0.1663], ["Ga", 0.6667, 0.1667, 0.1663], ["Ga", 0.8333, 0.5, 0.1663], ["Ga", 0.0, 0.8333, 0.1663], ["Ga", 1.0, 0.3333, 0.1663], ["N", 0.0, 0.5, 0.1799], ["N", 0.1667, 0.8333, 0.1799], ["N", 0.0, 0.0, 0.1799], ["N", 0.1667, 0.3333, 0.1799], ["N", 0.3333, 0.6667, 0.1799], ["N", 0.3333, 0.1667, 0.1799], ["N", 0.5, 0.5, 0.1799], ["N", 0.6667, 0.8333, 0.1799], ["N", 0.5, 0.0, 0.1799], ["N", 0.6667, 0.3333, 0.1799], ["N", 0.8333, 0.6667, 0.1799], ["N", 0.8333, 0.1667, 0.1799], ["Ga", 0.0, 0.5, 0.2217], ["Ga", 0.1667, 0.8333, 0.2217], ["Ga", 0.0, 0.0, 0.2217], ["Ga", 0.1667, 0.3333, 0.2217], ["Ga", 0.3333, 0.6667, 0.2217], ["Ga", 0.3333, 0.1667, 0.2217], ["Ga", 0.5, 0.5, 0.2217], ["Ga", 0.6667, 0.8333, 0.2217], ["Ga", 0.5, 0.0, 0.2217], ["Ga", 0.6667, 0.3333, 0.2217], ["Ga", 0.8333, 0.6667, 0.2217], ["Ga", 0.8333, 0.1667, 0.2217], ["N", 0.1667, 0.6667, 0.2354], ["N", 0.3333, 1.0, 0.2354], ["N", 0.1667, 0.1667, 0.2354], ["N", 0.3333, 0.5, 0.2354], ["N", 0.5, 0.8333, 0.2354], ["N", 0.5, 0.3333, 0.2354], ["N", 0.6667, 0.6667, 0.2354], ["N", 0.8333, 1.0, 0.2354], ["N", 0.6667, 0.1667, 0.2354], ["N", 0.8333, 0.5, 0.2354], ["N", 0.0, 0.8333, 0.2354], ["N", 1.0, 0.3333, 0.2354], ["H", 0.3333, 1.0, 0.2571], ["H", 0.1667, 0.1667, 0.2571], ["H", 0.3333, 0.5, 0.2571], ["H", 0.5, 0.8333, 0.2571], ["H", 0.6667, 0.6667, 0.2571], ["H", 0.6667, 0.1667, 0.2571], ["H", 0.8333, 0.5, 0.2571], ["H", 0.0, 0.8333, 0.2571], ["H", 1.0, 0.3333, 0.2571], ["O", 0.5357, 0.2426, 0.8415], ["O", 0.7614, 0.929, 0.7249], ["Si", 0.6843, 0.1634, 0.9533], ["O", 0.2883, 0.3454, 0.7293], ["Si", 0.6491, 0.8605, 0.8634], ["N", 0.7319, 0.3268, 0.9644], ["N", 0.4865, 0.0165, 0.641], ["Si", 0.1739, 0.686, 0.9457], ["O", 0.0312, 0.0712, 0.9574], ["N", 0.5167, 0.9454, 0.7306], ["Y", 0.6674, 0.7731, 0.7669], ["N", 0.1128, 0.7569, 0.7264], ["O", 0.7073, 0.7903, 0.9619], ["Si", 0.8442, 0.4809, 0.9496], ["Y", 0.6767, 0.282, 0.7457], ["Si", 0.1322, 0.3175, 0.7261], ["O", 0.0901, 0.3995, 0.7501], ["O", 0.5133, 0.8554, 0.8503], ["N", 0.0596, 0.7441, 0.8514], ["Si", 0.442, 0.4211, 0.7447], ["O", 0.991, 0.9078, 0.708], ["Si", 0.6843, 0.6449, 0.9455], ["O", 0.0147, 0.7142, 0.7865], ["O", 0.3098, 0.1467, 0.8088], ["O", 0.0098, 0.2622, 0.854], ["N", 0.5802, 0.8929, 0.7884], ["O", 0.6513, 0.7178, 0.862], ["Si", 0.692, 0.5234, 0.7011], ["O", 0.8206, 0.5377, 0.8183], ["O", 0.0279, 0.4133, 0.8032], ["O", 0.3657, 0.204, 0.9629], ["O", 0.5265, 0.0471, 0.9633], ["O", 0.0259, 0.0574, 0.8279], ["O", 0.1795, 0.7907, 0.6378], ["Si", 0.8761, 0.0261, 0.6459], ["O", 0.1855, 0.9742, 0.9027], ["O", 0.9681, 0.5071, 0.6381], ["N", 0.3976, 0.9546, 0.7169], ["O", 0.7304, 0.6305, 0.7783], ["O", 0.5585, 0.4717, 0.8898], ["Si", 0.2147, 0.4754, 0.6693], ["O", 0.175, 0.4053, 0.6384], ["Si", 0.9815, 0.7554, 0.7083], ["Si", 0.496, 0.1679, 0.6425], ["O", 0.3731, 0.5374, 0.6795], ["O", 0.6507, 0.3028, 0.6385], ["O", 0.5018, 0.2495, 0.9179], ["Si", 0.4266, 0.322, 0.9359], ["N", 0.0068, 0.0489, 0.8871], ["Y", 0.116, 0.9085, 0.8106], ["N", 0.1733, 0.8295, 0.9579], ["Si", 0.597, 0.0317, 0.8945], ["O", 0.6548, 0.1303, 0.8674], ["Si", 0.923, 0.006, 0.7107], ["Si", 0.375, 0.1378, 0.7771], ["O", 0.8918, 0.9183, 0.784], ["Si", 0.9607, 0.094, 0.8566], ["Y", 0.2796, 0.7743, 0.8657], ["Si", 0.9661, 0.2811, 0.7784], ["O", 0.8517, 0.4841, 0.7631], ["O", 0.1955, 0.3543, 0.964], ["Si", 0.5325, 0.6561, 0.6683], ["O", 0.3102, 0.8142, 0.7652], ["Si", 0.1843, 0.1162, 0.8922], ["O", 0.6376, 0.5963, 0.6778], ["Y", 0.3452, 0.0204, 0.9354], ["O", 0.7478, 0.8773, 0.6364], ["Si", 0.2547, 0.8967, 0.7412], ["Y", 0.0316, 0.4356, 0.8986], ["Y", 0.3735, 0.8512, 0.6745], ["Y", 0.6258, 0.0633, 0.8205], ["Si", 0.6822, 0.6253, 0.8847], ["N", 0.5284, 0.4904, 0.9529], ["O", 0.8474, 0.1558, 0.6361], ["N", 0.7648, 0.7227, 0.9142], ["Y", 0.8114, 0.2876, 0.6688], ["O", 0.1083, 0.3734, 0.6943], ["O", 0.4788, 0.5706, 0.7556], ["O", 0.8046, 0.5968, 0.8706], ["N", 0.5123, 0.1021, 0.7778], ["Y", 0.843, 0.9853, 0.9283], ["O", 0.8926, 0.045, 0.6797], ["Si", 0.4877, 0.9351, 0.7676], ["O", 0.1751, 0.533, 0.854], ["O", 0.8098, 0.6086, 0.9609], ["O", 0.5114, 0.6314, 0.633], ["N", 0.2306, 0.0065, 0.7621], ["O", 0.7868, 0.1059, 0.9644], ["O", 0.7907, 0.9909, 0.8498], ["O", 0.3264, 0.9704, 0.839], ["O", 0.9856, 0.695, 0.676], ["O", 0.0625, 0.2036, 0.7798], ["O", 0.659, 0.9199, 0.897], ["O", 0.009, 0.5372, 0.961], ["Y", 0.6572, 0.3394, 0.8807], ["O", 0.3693, 0.1944, 0.6383], ["Si", 0.6391, 0.9479, 0.7063], ["O", 0.0244, 0.1515, 0.7258], ["Si", 0.914, 0.5858, 0.8471], ["N", 0.9087, 0.4329, 0.8573], ["O", 0.6906, 0.1485, 0.919], ["O", 0.7014, 0.1091, 0.6945], ["O", 0.0023, 0.2462, 0.9234], ["O", 0.2803, 0.1674, 0.8634], ["Si", 0.123, 0.2333, 0.941], ["Si", 0.3725, 0.1373, 0.8403], ["Si", 0.8457, 0.5942, 0.7858], ["O", 0.5629, 0.4283, 0.7225], ["O", 0.449, 0.3001, 0.7649], ["O", 0.0219, 0.049, 0.6339], ["N", 0.1501, 0.6668, 0.9097], ["O", 0.7429, 0.4096, 0.6943], ["N", 0.5543, 0.8101, 0.6828], ["N", 0.255, 0.2472, 0.9186], ["Si", 0.0318, 0.4108, 0.839], ["O", 0.1881, 0.6155, 0.6707], ["O", 0.4326, 0.9462, 0.9004], ["Y", 0.0036, 0.7622, 0.8995], ["O", 0.2922, 0.6593, 0.9599], ["Si", 0.0719, 0.65, 0.6552], ["Y", 0.0953, 0.6029, 0.7609], ["Si", 0.9495, 0.067, 0.7978], ["O", 0.8555, 0.1444, 0.8042], ["O", 0.8337, 0.2408, 0.7577], ["O", 0.8517, 0.4715, 0.9155], ["O", 0.8205, 0.6519, 0.7182]]}, "structure_after_r2scan": {"lattice_angstrom": [[9.567, 5.524, 0.0], [-9.567, 5.524, 0.0], [0.0, 0.0, 46.86]], "sites_fractional": [["Ga", 0.9948, 0.4982, 0.5981], ["Ga", 0.1687, 0.8337, 0.5994], ["Ga", 0.0031, 0.0058, 0.5968], ["Ga", 0.1637, 0.3397, 0.6015], ["Ga", 0.3385, 0.6667, 0.5956], ["Ga", 0.3318, 0.1739, 0.5983], ["Ga", 0.5006, 0.5171, 0.6012], ["Ga", 0.6708, 0.837, 0.5993], ["Ga", 0.4975, 0.0033, 0.6012], ["Ga", 0.6632, 0.3366, 0.5973], ["Ga", 0.8313, 0.6683, 0.5994], ["Ga", 0.8304, 0.1658, 0.5959], ["N", 0.1672, 0.6647, 0.5858], ["N", 0.3303, 0.0026, 0.5855], ["N", 0.1687, 0.1773, 0.5854], ["N", 0.3303, 0.4985, 0.5849], ["N", 0.502, 0.838, 0.5865], ["N", 0.5, 0.3456, 0.586], ["N", 0.6678, 0.6716, 0.5849], ["N", 0.8341, 0.0025, 0.5829], ["N", 0.6632, 0.1677, 0.5848], ["N", 0.8316, 0.5011, 0.5847], ["N", 0.0027, 0.8353, 0.586], ["N", 0.9986, 0.3353, 0.5853], ["Ga", 0.1664, 0.6664, 0.5432], ["Ga", 0.333, 0.0003, 0.5438], ["Ga", 0.1674, 0.1689, 0.5436], ["Ga", 0.3331, 0.4984, 0.5432], ["Ga", 0.5016, 0.8353, 0.5437], ["Ga", 0.5, 0.3358, 0.5439], ["Ga", 0.6665, 0.6669, 0.5434], ["Ga", 0.8332, 0.9998, 0.5424], ["Ga", 0.6657, 0.1663, 0.5433], ["Ga", 0.8328, 0.5001, 0.543], ["Ga", 0.0003, 0.8334, 0.5436], ["Ga", 0.0006, 0.3336, 0.5434], ["N", 0.0, 0.5, 0.5297], ["N", 0.1667, 0.8333, 0.5297], ["N", 0.0, 0.0, 0.5297], ["N", 0.1667, 0.3333, 0.5297], ["N", 0.3333, 0.6667, 0.5297], ["N", 0.3333, 0.1667, 0.5297], ["N", 0.5, 0.5, 0.5297], ["N", 0.6667, 0.8333, 0.5297], ["N", 0.5, 0.0, 0.5297], ["N", 0.6667, 0.3333, 0.5297], ["N", 0.8333, 0.6667, 0.5297], ["N", 0.8333, 0.1667, 0.5297], ["Ga", 0.0, 0.5, 0.4879], ["Ga", 0.1667, 0.8333, 0.4879], ["Ga", 0.0, 0.0, 0.4879], ["Ga", 0.1667, 0.3333, 0.4879], ["Ga", 0.3333, 0.6667, 0.4879], ["Ga", 0.3333, 0.1667, 0.4879], ["Ga", 0.5, 0.5, 0.4879], ["Ga", 0.6667, 0.8333, 0.4879], ["Ga", 0.5, 0.0, 0.4879], ["Ga", 0.6667, 0.3333, 0.4879], ["Ga", 0.8333, 0.6667, 0.4879], ["Ga", 0.8333, 0.1667, 0.4879], ["N", 0.1667, 0.6667, 0.4742], ["N", 0.3333, 1.0, 0.4742], ["N", 0.1667, 0.1667, 0.4742], ["N", 0.3333, 0.5, 0.4742], ["N", 0.5, 0.8333, 0.4742], ["N", 0.5, 0.3333, 0.4742], ["N", 0.6667, 0.6667, 0.4742], ["N", 0.8333, 1.0, 0.4742], ["N", 0.6667, 0.1667, 0.4742], ["N", 0.8333, 0.5, 0.4742], ["N", 0.0, 0.8333, 0.4742], ["N", 1.0, 0.3333, 0.4742], ["Ga", 0.1667, 0.6667, 0.4325], ["Ga", 0.3333, 1.0, 0.4325], ["Ga", 0.1667, 0.1667, 0.4325], ["Ga", 0.3333, 0.5, 0.4325], ["Ga", 0.5, 0.8333, 0.4325], ["Ga", 0.5, 0.3333, 0.4325], ["Ga", 0.6667, 0.6667, 0.4325], ["Ga", 0.8333, 1.0, 0.4325], ["Ga", 0.6667, 0.1667, 0.4325], ["Ga", 0.8333, 0.5, 0.4325], ["Ga", 0.0, 0.8333, 0.4325], ["Ga", 1.0, 0.3333, 0.4325], ["N", 0.0, 0.5, 0.4188], ["N", 0.1667, 0.8333, 0.4188], ["N", 0.0, 0.0, 0.4188], ["N", 0.1667, 0.3333, 0.4188], ["N", 0.3333, 0.6667, 0.4188], ["N", 0.3333, 0.1667, 0.4188], ["N", 0.5, 0.5, 0.4188], ["N", 0.6667, 0.8333, 0.4188], ["N", 0.5, 0.0, 0.4188], ["N", 0.6667, 0.3333, 0.4188], ["N", 0.8333, 0.6667, 0.4188], ["N", 0.8333, 0.1667, 0.4188], ["Ga", 0.0, 0.5, 0.3771], ["Ga", 0.1667, 0.8333, 0.3771], ["Ga", 0.0, 0.0, 0.3771], ["Ga", 0.1667, 0.3333, 0.3771], ["Ga", 0.3333, 0.6667, 0.3771], ["Ga", 0.3333, 0.1667, 0.3771], ["Ga", 0.5, 0.5, 0.3771], ["Ga", 0.6667, 0.8333, 0.3771], ["Ga", 0.5, 0.0, 0.3771], ["Ga", 0.6667, 0.3333, 0.3771], ["Ga", 0.8333, 0.6667, 0.3771], ["Ga", 0.8333, 0.1667, 0.3771], ["N", 0.1667, 0.6667, 0.3634], ["N", 0.3333, 1.0, 0.3634], ["N", 0.1667, 0.1667, 0.3634], ["N", 0.3333, 0.5, 0.3634], ["N", 0.5, 0.8333, 0.3634], ["N", 0.5, 0.3333, 0.3634], ["N", 0.6667, 0.6667, 0.3634], ["N", 0.8333, 1.0, 0.3634], ["N", 0.6667, 0.1667, 0.3634], ["N", 0.8333, 0.5, 0.3634], ["N", 0.0, 0.8333, 0.3634], ["N", 1.0, 0.3333, 0.3634], ["H", 0.3333, 1.0, 0.3416], ["H", 0.1667, 0.1667, 0.3416], ["H", 0.3333, 0.5, 0.3416], ["H", 0.5, 0.8333, 0.3416], ["H", 0.6667, 0.6667, 0.3416], ["H", 0.6667, 0.1667, 0.3416], ["H", 0.8333, 0.5, 0.3416], ["H", 0.0, 0.8333, 0.3416], ["H", 1.0, 0.3333, 0.3416], ["Ga", 0.0044, 0.5013, 0.0022], ["Ga", 0.1667, 0.8318, 0.9979], ["Ga", 0.0073, 0.0092, 0.9978], ["Ga", 0.172, 0.3365, 0.0015], ["Ga", 0.3293, 0.6632, 0.9979], ["Ga", 0.3405, 0.1741, 0.9998], ["Ga", 0.4988, 0.4911, 0.9954], ["Ga", 0.6711, 0.8264, 0.9996], ["Ga", 0.4989, 0.9992, 0.0021], ["Ga", 0.6709, 0.3303, 0.0022], ["Ga", 0.8347, 0.6637, 0.0026], ["Ga", 0.8309, 0.1595, 0.0027], ["N", 0.1683, 0.6673, 0.0147], ["N", 0.3317, 0.0008, 0.0133], ["N", 0.1707, 0.168, 0.0139], ["N", 0.3408, 0.5035, 0.0128], ["N", 0.5024, 0.8301, 0.0114], ["N", 0.5067, 0.3359, 0.014], ["N", 0.6641, 0.6579, 0.0134], ["N", 0.8365, 0.9944, 0.0136], ["N", 0.6667, 0.1626, 0.0161], ["N", 0.8378, 0.5001, 0.0152], ["N", 0.0003, 0.837, 0.0118], ["N", 0.9993, 0.3308, 0.0133], ["Ga", 0.1676, 0.6676, 0.0556], ["Ga", 0.3324, 0.0004, 0.055], ["Ga", 0.1671, 0.1662, 0.0553], ["Ga", 0.3359, 0.5016, 0.0546], ["Ga", 0.5, 0.8322, 0.0545], ["Ga", 0.5005, 0.3345, 0.0553], ["Ga", 0.6649, 0.6642, 0.0551], ["Ga", 0.8341, 0.9983, 0.0554], ["Ga", 0.6663, 0.1663, 0.0567], ["Ga", 0.8339, 0.4999, 0.0564], ["Ga", 0.0009, 0.8349, 0.0546], ["Ga", 0.0002, 0.3333, 0.0556], ["N", 0.0, 0.5, 0.0691], ["N", 0.1667, 0.8333, 0.0691], ["N", 0.0, 0.0, 0.0691], ["N", 0.1667, 0.3333, 0.0691], ["N", 0.3333, 0.6667, 0.0691], ["N", 0.3333, 0.1667, 0.0691], ["N", 0.5, 0.5, 0.0691], ["N", 0.6667, 0.8333, 0.0691], ["N", 0.5, 0.0, 0.0691], ["N", 0.6667, 0.3333, 0.0691], ["N", 0.8333, 0.6667, 0.0691], ["N", 0.8333, 0.1667, 0.0691], ["Ga", 0.0, 0.5, 0.1108], ["Ga", 0.1667, 0.8333, 0.1108], ["Ga", 0.0, 0.0, 0.1108], ["Ga", 0.1667, 0.3333, 0.1108], ["Ga", 0.3333, 0.6667, 0.1108], ["Ga", 0.3333, 0.1667, 0.1108], ["Ga", 0.5, 0.5, 0.1108], ["Ga", 0.6667, 0.8333, 0.1108], ["Ga", 0.5, 0.0, 0.1108], ["Ga", 0.6667, 0.3333, 0.1108], ["Ga", 0.8333, 0.6667, 0.1108], ["Ga", 0.8333, 0.1667, 0.1108], ["N", 0.1667, 0.6667, 0.1245], ["N", 0.3333, 1.0, 0.1245], ["N", 0.1667, 0.1667, 0.1245], ["N", 0.3333, 0.5, 0.1245], ["N", 0.5, 0.8333, 0.1245], ["N", 0.5, 0.3333, 0.1245], ["N", 0.6667, 0.6667, 0.1245], ["N", 0.8333, 1.0, 0.1245], ["N", 0.6667, 0.1667, 0.1245], ["N", 0.8333, 0.5, 0.1245], ["N", 0.0, 0.8333, 0.1245], ["N", 1.0, 0.3333, 0.1245], ["Ga", 0.1667, 0.6667, 0.1663], ["Ga", 0.3333, 1.0, 0.1663], ["Ga", 0.1667, 0.1667, 0.1663], ["Ga", 0.3333, 0.5, 0.1663], ["Ga", 0.5, 0.8333, 0.1663], ["Ga", 0.5, 0.3333, 0.1663], ["Ga", 0.6667, 0.6667, 0.1663], ["Ga", 0.8333, 1.0, 0.1663], ["Ga", 0.6667, 0.1667, 0.1663], ["Ga", 0.8333, 0.5, 0.1663], ["Ga", 0.0, 0.8333, 0.1663], ["Ga", 1.0, 0.3333, 0.1663], ["N", 0.0, 0.5, 0.1799], ["N", 0.1667, 0.8333, 0.1799], ["N", 0.0, 0.0, 0.1799], ["N", 0.1667, 0.3333, 0.1799], ["N", 0.3333, 0.6667, 0.1799], ["N", 0.3333, 0.1667, 0.1799], ["N", 0.5, 0.5, 0.1799], ["N", 0.6667, 0.8333, 0.1799], ["N", 0.5, 0.0, 0.1799], ["N", 0.6667, 0.3333, 0.1799], ["N", 0.8333, 0.6667, 0.1799], ["N", 0.8333, 0.1667, 0.1799], ["Ga", 0.0, 0.5, 0.2217], ["Ga", 0.1667, 0.8333, 0.2217], ["Ga", 0.0, 0.0, 0.2217], ["Ga", 0.1667, 0.3333, 0.2217], ["Ga", 0.3333, 0.6667, 0.2217], ["Ga", 0.3333, 0.1667, 0.2217], ["Ga", 0.5, 0.5, 0.2217], ["Ga", 0.6667, 0.8333, 0.2217], ["Ga", 0.5, 0.0, 0.2217], ["Ga", 0.6667, 0.3333, 0.2217], ["Ga", 0.8333, 0.6667, 0.2217], ["Ga", 0.8333, 0.1667, 0.2217], ["N", 0.1667, 0.6667, 0.2354], ["N", 0.3333, 1.0, 0.2354], ["N", 0.1667, 0.1667, 0.2354], ["N", 0.3333, 0.5, 0.2354], ["N", 0.5, 0.8333, 0.2354], ["N", 0.5, 0.3333, 0.2354], ["N", 0.6667, 0.6667, 0.2354], ["N", 0.8333, 1.0, 0.2354], ["N", 0.6667, 0.1667, 0.2354], ["N", 0.8333, 0.5, 0.2354], ["N", 0.0, 0.8333, 0.2354], ["N", 1.0, 0.3333, 0.2354], ["H", 0.3333, 1.0, 0.2571], ["H", 0.1667, 0.1667, 0.2571], ["H", 0.3333, 0.5, 0.2571], ["H", 0.5, 0.8333, 0.2571], ["H", 0.6667, 0.6667, 0.2571], ["H", 0.6667, 0.1667, 0.2571], ["H", 0.8333, 0.5, 0.2571], ["H", 0.0, 0.8333, 0.2571], ["H", 1.0, 0.3333, 0.2571], ["O", 0.5011, 0.2017, 0.8425], ["O", 0.7402, 0.9141, 0.7251], ["Si", 0.6715, 0.158, 0.9525], ["O", 0.264, 0.3262, 0.7296], ["Si", 0.6123, 0.8243, 0.8653], ["N", 0.7231, 0.3231, 0.9635], ["N", 0.4756, 0.0179, 0.6412], ["Si", 0.1668, 0.6809, 0.9452], ["O", 0.0213, 0.0654, 0.9576], ["N", 0.5054, 0.9438, 0.7324], ["Y", 0.6429, 0.7463, 0.7667], ["N", 0.0933, 0.746, 0.7244], ["O", 0.7066, 0.7916, 0.9613], ["Si", 0.8361, 0.4789, 0.9494], ["Y", 0.6286, 0.2063, 0.7398], ["Si", 0.11, 0.3023, 0.7261], ["O", 0.0616, 0.3771, 0.7508], ["O", 0.481, 0.8288, 0.8521], ["N", 0.0091, 0.7079, 0.8542], ["Si", 0.4202, 0.3966, 0.7438], ["O", 0.9687, 0.8953, 0.7069], ["Si", 0.6775, 0.6418, 0.9458], ["O", 0.9858, 0.6848, 0.7862], ["O", 0.2835, 0.1282, 0.8083], ["O", 0.9686, 0.2281, 0.8545], ["N", 0.5462, 0.8576, 0.789], ["O", 0.5904, 0.6699, 0.8658], ["Si", 0.6696, 0.511, 0.7007], ["O", 0.7947, 0.4963, 0.8172], ["O", 0.9896, 0.3811, 0.8045], ["O", 0.3616, 0.2078, 0.9614], ["O", 0.5146, 0.0436, 0.9631], ["O", 0.9967, 0.0326, 0.8284], ["O", 0.1661, 0.7847, 0.6385], ["Si", 0.8602, 0.0202, 0.646], ["O", 0.1641, 0.9585, 0.9025], ["O", 0.9571, 0.4979, 0.6381], ["N", 0.3882, 0.9603, 0.7184], ["O", 0.7075, 0.6095, 0.7812], ["O", 0.5094, 0.4399, 0.8988], ["Si", 0.1996, 0.4701, 0.67], ["O", 0.1641, 0.4018, 0.6389], ["Si", 0.9583, 0.7426, 0.7073], ["Si", 0.4821, 0.1699, 0.6481], ["O", 0.3572, 0.5307, 0.6806], ["O", 0.6382, 0.3003, 0.6372], ["O", 0.4973, 0.2331, 0.9181], ["Si", 0.4314, 0.3316, 0.9304], ["N", 0.9826, 0.0301, 0.8881], ["Y", 0.077, 0.8849, 0.8067], ["N", 0.1658, 0.8227, 0.9583], ["Si", 0.5743, 0.0068, 0.8951], ["O", 0.6368, 0.1014, 0.8674], ["Si", 0.9002, 0.9925, 0.7104], ["Si", 0.3488, 0.114, 0.7772], ["O", 0.8753, 0.8968, 0.784], ["Si", 0.9283, 0.0629, 0.8571], ["Y", 0.2457, 0.7506, 0.8654], ["Si", 0.9373, 0.2587, 0.7784], ["O", 0.8249, 0.4595, 0.7608], ["O", 0.1885, 0.3496, 0.9634], ["Si", 0.5135, 0.6509, 0.6686], ["O", 0.2828, 0.7879, 0.7629], ["Si", 0.1612, 0.0994, 0.8919], ["O", 0.6198, 0.5925, 0.6781], ["Y", 0.3274, 0.019, 0.9352], ["O", 0.729, 0.8741, 0.6362], ["Si", 0.2344, 0.8816, 0.7405], ["Y", 0.0136, 0.4261, 0.8989], ["Y", 0.357, 0.858, 0.6742], ["Y", 0.595, 0.0321, 0.8201], ["Si", 0.6388, 0.5864, 0.8873], ["N", 0.524, 0.4892, 0.9538], ["O", 0.8368, 0.1527, 0.6359], ["N", 0.744, 0.6961, 0.913], ["Y", 0.7848, 0.2784, 0.6672], ["O", 0.0934, 0.3664, 0.6951], ["O", 0.4599, 0.5462, 0.7555], ["O", 0.7319, 0.5371, 0.8678], ["N", 0.4784, 0.0682, 0.7796], ["Y", 0.831, 0.9938, 0.928], ["O", 0.8674, 0.0341, 0.6799], ["Si", 0.4563, 0.9038, 0.7684], ["O", 0.1338, 0.5021, 0.8551], ["O", 0.8058, 0.6083, 0.9614], ["O", 0.4891, 0.6257, 0.6333], ["N", 0.202, 0.9814, 0.7629], ["O", 0.7761, 0.1041, 0.9649], ["O", 0.76, 0.9436, 0.8513], ["O", 0.2772, 0.9384, 0.8392], ["O", 0.9634, 0.6828, 0.6752], ["O", 0.033, 0.1813, 0.7808], ["O", 0.6304, 0.8918, 0.8985], ["O", 0.9999, 0.5314, 0.9611], ["Y", 0.6333, 0.3005, 0.879], ["O", 0.3586, 0.1955, 0.6374], ["Si", 0.62, 0.9374, 0.7069], ["O", 0.0018, 0.1368, 0.7257], ["Si", 0.8683, 0.5492, 0.8479], ["N", 0.869, 0.3995, 0.8591], ["O", 0.6812, 0.128, 0.9187], ["O", 0.6842, 0.1044, 0.6973], ["O", 0.9936, 0.2376, 0.9239], ["O", 0.253, 0.1498, 0.8628], ["Si", 0.1179, 0.2263, 0.9408], ["Si", 0.3358, 0.1073, 0.8398], ["Si", 0.8164, 0.56, 0.7851], ["O", 0.5353, 0.4085, 0.72], ["O", 0.4242, 0.2715, 0.7629], ["O", 0.0061, 0.0406, 0.6347], ["N", 0.1383, 0.6567, 0.9097], ["O", 0.7258, 0.4046, 0.6921], ["N", 0.5317, 0.8045, 0.6831], ["N", 0.2426, 0.2334, 0.9175], ["Si", 0.9901, 0.377, 0.8401], ["O", 0.1731, 0.6098, 0.6715], ["O", 0.4119, 0.9353, 0.9015], ["Y", 0.9788, 0.7464, 0.8998], ["O", 0.2833, 0.6521, 0.9599], ["Si", 0.0562, 0.6418, 0.6553], ["Y", 0.0605, 0.5808, 0.7575], ["Si", 0.9209, 0.0435, 0.7983], ["O", 0.8191, 0.1085, 0.8049], ["O", 0.8033, 0.2094, 0.7581], ["O", 0.8419, 0.4754, 0.9154], ["O", 0.7981, 0.6398, 0.7183]]}, "definitions": "The barrier for holes is the channel's valence edge less the insulator's, and that for electrons is the insulator's conduction edge less the channel's. By our own rule, the glass's valence edge passes over one filled level for every 20 anions, which in oxides usually puts it 0.2 to 0.7 eV under the highest, and with nitrogen can put it further. Its conduction edge passes over up to as many empty levels that are spread over fewer than ten atoms.", "run_times": ["r²SCAN and HSE06 on the channel's crystal (4 atoms): 11 s on 16 vCPUs (Intel Xeon).", "melt, quench and vibrations of the glass with PET-MAD, 6 runs (115 atoms): 2,150 to 2,981 s each on 4 vCPUs (AMD EPYC).", "r²SCAN relaxation of the glass in the DFT code, 6 runs (115 atoms): 141 to 360 s each on 16 vCPUs (AMD EPYC, Intel Xeon).", "levels of the glass in the DFT code, once with HSE06 and twice with dielectric-dependent PBE0, 6 runs (115 atoms): 164 to 288 s each on 16 vCPUs (AMD EPYC, Intel Xeon).", "melt and quench of the insulator on the channel with PET-MAD, 10 runs (294 atoms): 1,174 to 3,947 s each on 16 vCPUs (AMD EPYC, Intel Xeon).", "r²SCAN relaxation of the stack in the DFT code, 10 runs (384 atoms): 326 to 745 s each on 16 vCPUs (AMD EPYC, Intel Xeon)."]}